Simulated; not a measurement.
{"formula": "Mg4Zn7", "space_group": "C2/m", "property": "plasma frequency and Fermi velocity", "method": {"name": "r²SCAN", "program": "The DFT code and BoltzTraP2 26.3.1", "known_error": "In our tests on 28 metals, its plasma frequencies missed the measured ones by 13% in the median and were mostly too high, most of all in the magnets Fe and FeSn, at 1.7 and 2.6 times the measured."}, "notes": ["BoltzTraP2 interpolated the bands from 3988 irreducible k-points. The sums over the Fermi surface are at 300 K, without spin–orbit coupling. The plasma frequency is Drude's, unscreened. All electrons are taken to have one mean free path λ, which isn't calculated. Correlations that make electrons heavier are left out."], "caution": "Some of these results are doubtful; see the notes after them.", "structure": {"cell": {"a": 25.517, "b": 5.124, "c": 14.02, "beta": 102.64}, "sites": [["Mg", "4i", 0.0079, 0, 0.4049], ["Mg", "4i", 0.0351, 0, 0.2134], ["Mg", "4i", 0.125, 0, 0.5978], ["Mg", "4i", 0.1608, 0, 0.2477], ["Mg", "4i", 0.1773, 0, 0.8231], ["Mg", "4i", 0.2142, 0, 0.4729], ["Mg", "4i", 0.3038, 0, 0.8521], ["Mg", "4i", 0.3587, 0, 0.0776], ["Mg", "4i", 0.4421, 0, 0.4541], ["Mg", "4i", 0.4846, 0, 0.1032], ["Zn", "2a", 0, 0, 0], ["Zn", "4e", 0.25, 0.25, 0], ["Zn", "4i", 0.0781, 0, 0.9071], ["Zn", "4i", 0.1689, 0, 0.0351], ["Zn", "4i", 0.2589, 0, 0.1625], ["Zn", "4i", 0.3119, 0, 0.6408], ["Zn", "4i", 0.3306, 0, 0.4648], ["Zn", "4i", 0.35, 0, 0.2878], ["Zn", "4i", 0.4028, 0, 0.7691], ["Zn", "4i", 0.4816, 0, 0.678], ["Zn", "8j", 0.069, 0.2478, 0.7457], ["Zn", "8j", 0.088, 0.2546, 0.0715], ["Zn", "8j", 0.1067, 0.2406, 0.3965], ["Zn", "8j", 0.2321, 0.2458, 0.6742]], "relaxed_in": "r²SCAN", "starting_structure": "a measured one from the Crystallography Open Database"}, "values": {"plasma_frequency_eV": 3.22, "rms_fermi_velocity_1e5_m_per_s": 5.51, "resistivity_times_mean_free_path_1e-16_ohm_m2": 28.5, "lowest_plasma_frequency_eV": 2.97, "highest_plasma_frequency_eV": 3.55, "resistivity_times_mean_free_path_along_best_axis_1e-16_ohm_m2": 23.9, "resistivity_times_mean_free_path_along_worst_axis_1e-16_ohm_m2": 32.6}, "ground_state": {"method": "r²SCAN", "program": "dft", "energy_above_hull_meV_per_atom": 3, "magnetic_order": "none"}, "notes_on_the_results": {"notes": ["The plasma frequency is 3.55 eV along b, 3.12 at 5° from c and 2.97 at 5° from the normal to the bc plane, with a root mean square of 3.22. On their own k-mesh, these sums have 0.21 states per eV and atom at the Fermi level.", "The resistivity times λ is 23.9 × 10⁻¹⁶ Ω m² along b, 30.6 at 12° from c and 32.6 at 12° from the normal to the bc plane, with a harmonic mean of 28.5.", "These figures aren't quite converged: between the two densest k-meshes that were used, the lowest, the middle and the highest plasma frequency differ by 0.10, 0.14 and 0.08 eV, and their root mean square by 3%.", "The remaining notes are on the crystal's structure and ground state.", "Its volume ends 6% smaller than in the measured structure from which it began, which is beyond the usual error."]}, "run_times": {"this_property": ["r²SCAN single point with band energies, 16 runs (55 atoms, 60 k-points): from 40 s (bands at 35 k-points) to 11 min (bands at 798 k-points) on 16 vCPUs (AMD EPYC), summing to 97 min.", "BoltzTraP2, band interpolation and Boltzmann transport, 5 runs (55 atoms): from 3 s (14 bands, 35 irreducible k-points) to 17 s (15 bands, 1,352 irreducible k-points) on 4 vCPUs (AMD EPYC), summing to 34 s.", "BoltzTraP2, band interpolation and Boltzmann transport (55 atoms, 15 bands, 3,988 irreducible k-points): 40 s on 32 vCPUs (AMD EPYC).", "Together these used 26 vCPU-hours."]}}